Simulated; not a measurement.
{"step": "cyclo[C(CH3)(Si)CHCHCHCH]* → (MeCp)* + Si*", "abbreviations": {"MeCp": "methylcyclopentadienyl, C6H7"}, "face": "PtSi(011)", "about": "Part of a network of reactions for the thermal atomic layer deposition of PtSi on itself. The slab was cut from the crystal at rev-vdW-DF2's lattice (a = 5.657, b = 3.626, c = 5.967 Å), and is 8.2 Å thick, with its lowest 50% of atoms held and Si outermost. In rev-vdW-DF2 it had the lowest surface energy of 37 endings of 9 low-index faces that aren't polar, each in its smallest cell, at chemical potentials midway between those of the film's equilibria with its two neighbouring solids. In rev-vdW-DF2's tests of this slab with Cl, CO and an adatom, a finer k-mesh than the energies' moved an energy of adsorption by up to 0.02 eV (1.4%), and more held layers by 0.11 eV (9.7%), where the percentages are of those energies' mean size.", "method": "Plane-wave PAW DFT in our DFT code. rev-vdW-DF2 made the structures and vibrations, from starts that learned potentials proposed, and r²SCAN+rVV10, optB88-vdW and RPBE are single points on those structures. optB88-vdW is close kin to rev-vdW-DF2, so their agreement shows little, and RPBE has no dispersion, so it binds large fragments too weakly. A star marks what is adsorbed. Each fragment is alone in its cell on a clean face, where a film that grows is crowded and rough. Energies are electronic, with no zero-point energy unless they say so. The slab is Pt48Si48, with its lowest 48 atoms held, in a cell of 1.58 nm² by 25 Å, with a dipole correction. Its k-mesh is 2×2 shifted for structures and 2×2 shifted for energies, which are extrapolated from a Gaussian smearing of 0.2 eV. Each energy had a search for lower electronic states. rev-vdW-DF2's also tested for a magnet, and the other methods have spin only where it found one. Wavenumbers are with the slab held still, so by the reduced mass the stretch of a bond to one of its atoms is too low, by up to about half where that atom is much the lighter. Reactants and products are each at their lowest found, and apart, from runs that aren't among those timed here. Atoms count as bonded within 1.22 times the sum of their covalent radii plus 0.1 Å, and hollows of different stacking aren't told apart.", "search": "The learned potential PET-MAD began 18 scans and 40 guesses with the bonds half made, and refined the lowest, which it also tried at 24 other places. Another learned potential climbed from 32 copies of the lowest tops. DFT tried 4 of the lowest paths, and a lower one may exist. Moves between sites and conformers are taken to be faster than the step. One calculator jumped between all these structures, which is the likely cause of any warning on its trajectory's energy.", "known_errors": ["Against 15 barriers of small molecules on Ru, Rh, Ir and NiAl, derived from measurements (three are those of functionals that match molecular beams, one of them RPBE), the mean absolute error was 0.41 eV (46% of the mean size) in rev-vdW-DF2, 0.50 (55%) in r²SCAN+rVV10, 0.35 (39%) in optB88-vdW and 0.16 (18%) in RPBE. On average rev-vdW-DF2 put the 7 from the gas 0.56 eV (77%) too low, the 5 splittings on the surface 0.29 eV (31%) too low and the 3 recombinations 0.28 eV (22%) too high. In rev-vdW-DF2, 29 differences between them of over 0.2 eV (0.87 on average) were 58% off, and 86% had the right sign. So rev-vdW-DF2 missed our pass mark (0.2 eV and 25%, with differences under 50% off and 85% right in sign). RPBE met it. Trends between faces are barely tested. No measured case had a halogen, a precursor or a large ligand, or was on Mo or a silicide.", "A random 162 steps were searched again on PET-MAD alone, about three times as hard and from another seed. In rev-vdW-DF2 its top was over 0.1 eV lower (about 14% of a typical barrier) in 24, and that much higher in 11. Only 10 of the lower ones were converged saddles that lead to the products, and those were at most 0.5 eV lower.", "As a test of the program alone, VASP made r²SCAN+rVV10 single points on the same structures for 1099 steps of smaller fragments without spin. Its barriers differed from our DFT code's by a mean 0.004 eV (0.6% of their mean size), and by at most 0.03."], "outcome": "The top is a saddle that was converged on DFT's forces, with a negative curvature along its mode. DFT relaxations from its two sides gave the structures before and after it. Those could stop at 0.05 eV/Å, so either may be a shelf and no true minimum. The C–Si distance is already 2.64 Å in the minimum before this saddle, which is past what counts as a bond. DFT also followed that first stretch, and its top lies 0.38 eV lower in rev-vdW-DF2, though that is no converged saddle.", "top_above_the_reactants_eV": {"rev-vdW-DF2": 0.75, "r²SCAN+rVV10": 0.96, "optB88-vdW": 0.62, "RPBE": 0.68, "range": "0.34 eV, 45% of their mean size (0.34 eV without RPBE)"}, "reaction_energy_eV": {"rev-vdW-DF2": 0.09, "r²SCAN+rVV10": -0.06, "optB88-vdW": 0.09, "RPBE": 0.01, "range": "0.15 eV, of values near zero (0.15 eV without RPBE)", "signs": "differ"}, "rates": {"about": "By transition-state theory, at kT/h over the highest in free energy of the top and the two sides, with no tunnelling, diffusion or count of equivalent paths. Where two fragments meet, a constant is per site, and is to be multiplied by both coverages. The adsorbate's atoms vibrate harmonically on a rigid slab, with imaginary modes and those under 50 cm⁻¹ raised to that, which understates the entropy of what is loosely bound.", "°C": [200, 300, 400], "forward": {"rev-vdW-DF2_zero_point_change_to_the_top_eV": -0.04, "rev-vdW-DF2_prefactor_over_the_top_at_300_°C_per_s": "2.8e+14", "log10_rate_constant_per_s": {"rev-vdW-DF2": [6.7, 8.1, 9.2], "r²SCAN+rVV10": [4.5, 6.3, 7.6], "optB88-vdW": [8.1, 9.3, 10.1], "RPBE": [7.5, 8.8, 9.7], "range": [3.6, 3.0, 2.5], "range_without_RPBE": [3.6, 3.0, 2.5]}}, "backward": {"rev-vdW-DF2_zero_point_change_to_the_top_eV": -0.01, "rev-vdW-DF2_prefactor_over_the_top_at_300_°C_per_s": "4.3e+13", "log10_rate_constant_per_s": {"rev-vdW-DF2": [6.5, 7.8, 8.7], "r²SCAN+rVV10": [2.8, 4.7, 6.1], "optB88-vdW": [8.0, 9.0, 9.8], "RPBE": [6.5, 7.8, 8.7], "range": [5.2, 4.3, 3.7], "range_without_RPBE": [5.2, 4.3, 3.7]}}}, "in_rev-vdW-DF2": {"apart": {"cyclo[C(CH3)(Si)CHCHCHCH]*": "Si to 3 Pt and 2 Si; C to 1 Si (×2)", "(MeCp)*": "C to 1 Si (×2); C to 1 Pt", "Si*": "Si to 1 Pt and 2 Si"}, "along_the_path": {"before": {"eV_against_the_top_on_the_structures_mesh": -0.38, "parting_C5–Si6_Å": 2.64, "bonded": "Si to 2 Pt and 1 Si; C to 1 Si"}, "top": {"eV_against_the_top_on_the_structures_mesh": 0.0, "parting_C5–Si6_Å": 3.43, "bonded": "Si to 2 Pt and 1 Si; C to 1 Si"}, "after": {"eV_against_the_top_on_the_structures_mesh": -0.12, "parting_C5–Si6_Å": 3.43, "bonded": "Si to 2 Pt and 1 Si; C to 1 Si"}}, "at_the_top": {"bonds_to_the_slab_Å": {"Si6–Pt(s)": [2.49, 2.57], "Si6–Si(s)": [2.73], "C9–Si(s)": [1.94]}, "own_bonds_Å": {"C1–C5": 1.49, "C5–C7": 1.36, "C7–C9": 1.49, "C9–C11": 1.48, "C5–C13": 1.46, "C11–C13": 1.37}, "bader_charge_e": -0.03, "bader_charges_e": {"C1": 0.03, "C5": -0.02, "Si6": 0.54, "C7": -0.06, "C9": -0.6, "C11": -0.06, "C13": -0.06}, "work_function_eV": {"clean": 5.07, "with_it": 4.79}, "d_band_centre_of_the_bonded_atoms_when_clean_eV": -3.4, "largest_move_of_a_slab_atom_Å": 0.23, "wavenumbers_cm-1": "106i 43 63 93 94 130 143 177 243 263 328 334 583 613 645 705 780 817 895 902 928 950 971 997 1021 1066 1178 1200 1244 1347 1363 1422 1434 1454 1573 2922 2947 2972 3013 3097 3112 3130", "structure_Å": "C1 0.00 0.00 3.33; H2 0.01 -0.09 4.43; H3 1.01 0.27 3.00; H4 -0.23 -1.00 2.93; C5 -1.01 1.01 2.89; Si6 -2.83 -1.15 0.93; C7 -0.78 2.15 2.17; H8 0.18 2.50 1.81; C9 -2.07 2.84 1.92; H10 -2.09 3.92 2.16; C11 -3.08 2.02 2.64; H12 -4.14 2.26 2.71; C13 -2.44 0.93 3.18; H14 -2.91 0.15 3.78; Pt(s) -4.16 -1.92 -1.12; Pt(s) -2.65 0.53 -0.88; Si(s) -5.00 0.33 0.21; Si(s) -2.45 2.83 0.02"}}, "run_times": ["a search for a fragment's poses with the learned potential PET-MAD (110 atoms): 871 s on 16 vCPUs (AMD EPYC).", "a search for a step's saddles with the learned potential PET-MAD (110 atoms): 1,233 s on 16 vCPUs (Intel Xeon).", "rev-vdW-DF2 search for a saddle and its ends in our DFT code, with the learned potential PET-MAD choosing the steps, 3 runs (110 atoms): 510 to 2,878 s each on 16 vCPUs (AMD EPYC, Intel Xeon).", "rev-vdW-DF2 relaxation of a slab in our DFT code (96 atoms): 43 s on 16 vCPUs (AMD EPYC).", "rev-vdW-DF2 single point on a slab in our DFT code, with a search for lower electronic states, 3 runs (96 to 110 atoms): 25 to 417 s each on 16 vCPUs (AMD EPYC, Intel Xeon).", "r²SCAN+rVV10 single point on a slab in our DFT code, with a search for lower electronic states, 2 runs (96 to 110 atoms): 137 to 430 s each on 16 vCPUs (AMD EPYC, Intel Xeon).", "optB88-vdW single point on a slab in our DFT code, with a search for lower electronic states, 2 runs (96 to 110 atoms): 42 to 48 s each on 16 vCPUs (AMD EPYC).", "RPBE single point on a slab in our DFT code, with a search for lower electronic states, 2 runs (96 to 110 atoms): 25 to 111 s each on 16 vCPUs (AMD EPYC, Intel Xeon).", "searches for saddles and their ends with a learned potential, and not DFT (110 atoms): 10 s on one shared H100.", "rev-vdW-DF2 force constants of an adsorbate by finite differences in our DFT code, 3 runs (110 atoms): 881 to 1,527 s each on 16 vCPUs (Intel Xeon)."]}